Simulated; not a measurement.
{"formula": "PbHfO3", "space_group": "Pbam", "property": "phonon spectrum", "method": {"name": "harmonic phonons by finite displacements in r²SCAN", "program": "The DFT code for the forces and phonopy 4.13 for the interpolation, with our own scripts for the force constants and sums", "known_error": "In our tests of r²SCAN on insulators without moments, the highest optical frequency at Γ, without any longitudinal shift, was typically 1.3% from the measured one (91 crystals) and the entropy at 298 K 1.2% (62), with nine in ten within about 6 and 4%, but one soft polar mode was 30% too low."}, "notes": ["The force constants are from frozen waves at 8 distinct wavevectors, on a superlattice that is at least 11 Å across.", "The LO–TO splitting is from Born charges and ε∞ found by perturbation theory with r²SCAN.", "The sums over the modes are given whether or not the crystal survives to each temperature, and leave out anharmonicity and thermal expansion.", "An instability between the calculated wavevectors could be missed, as could a weak one to a uniform strain.", "The Debye temperature is that of a Debye spectrum with the same mean frequency, and can lie far from the usual one, which rests on the sound waves.", "The dispersion's lines are in the reciprocal axes of the conventional cell, and run from Γ up to the wave that doubles the primitive cell. A point with * is interpolated, which is least sure for the lowest branches, and can make a real mode imaginary. At ζ = 0 the longitudinal modes have their shift for that direction. Only the lowest and the highest modes are listed, and … stands for the rest.", "Wavevectors q are in the reciprocal axes of the conventional cell.", "The vibrations are calculated without spin–orbit coupling, which can shift them with such heavy atoms.", "The remaining notes are on the crystal's structure and ground state.", "The gap in r²SCAN is typically 20 to 30% too narrow, by our tests.", "With spin–orbit coupling a gap in r²SCAN is usually too narrow, so it needn't be nearer the real one than the gap without."], "caution": "Some of these results are doubtful; see the notes after them.", "structure": {"cell": {"a": 5.87, "b": 11.733, "c": 8.186}, "sites": [["Pb", "4g", 0.2061, 0.1301, 0], ["Pb", "4h", 0.1999, 0.1243, 0.5], ["Hf", "8i", 0.2413, 0.3761, 0.2504], ["O", "4e", 0, 0, 0.2928], ["O", "4f", 0, 0.5, 0.2685], ["O", "4g", 0.2039, 0.9018, 0], ["O", "4h", 0.2273, 0.8465, 0.5], ["O", "8i", 0.0285, 0.2394, 0.2221]], "relaxed_in": "r²SCAN", "starting_structure": "a measured one from the Crystallography Open Database"}, "values": {"has_imaginary_modes": null, "highest_frequency_cm-1": 800, "optical_frequencies_at_gamma_cm-1": [29, 34, 43, 46, 47, 47, 48, 50, 52, 56, 57, 58, 59, 60, 62, 63, 63, 68, 74, 76, 76, 81, 86, 88, 90, 94, 97, 97, 97, 100, 105, 115, 135, 136, 143, 143, 147, 148, 159, 159, 164, 169, 169, 170, 177, 180, 184, 191, 193, 193, 201, 202, 206, 206, 210, 212, 213, 217, 218, 218, 226, 230, 235, 245, 248, 251, 252, 252, 254, 260, 267, 271, 272, 279, 287, 291, 295, 297, 303, 310, 314, 322, 325, 336, 341, 355, 357, 399, 414, 418, 420, 422, 422, 483, 492, 504, 504, 507, 509, 513, 519, 542, 544, 547, 551, 556, 566, 574, 588, 593, 705, 708, 741, 753, 770, 774, 800], "frequencies_at_zone_boundary_cm-1": {"q = (0, 0, 1/2)": [11, 37, 39, 40, 42, 47, 48, 49, 49, 50, 54, 55, 57, 58, 59, 60, 62, 64, 65, 65, 71, 72, 74, 77, 78, 81, 83, 85, 100, 104, 111, 116, 122, 133, 136, 148, 148, 149, 151, 154, 161, 162, 162, 163, 164, 165, 171, 181, 183, 189, 189, 190, 194, 197, 200, 205, 206, 208, 209, 210, 215, 219, 222, 224, 226, 231, 232, 233, 237, 242, 247, 251, 254, 262, 271, 279, 280, 284, 300, 302, 302, 313, 318, 329, 330, 338, 340, 346, 387, 397, 401, 409, 411, 414, 418, 420, 493, 498, 502, 503, 530, 535, 541, 542, 544, 544, 551, 556, 568, 572, 576, 588, 668, 688, 727, 732, 751, 759, 785, 789], "q = (1/2, 0, 0)": [31, 31, 39, 39, 42, 42, 47, 47, 53, 53, 53, 53, 60, 60, 60, 60, 63, 63, 70, 70, 71, 71, 90, 90, 91, 91, 95, 95, 98, 98, 103, 103, 111, 111, 131, 131, 135, 135, 148, 148, 155, 155, 164, 164, 172, 172, 174, 174, 177, 177, 199, 199, 205, 205, 212, 212, 216, 216, 226, 226, 229, 229, 235, 235, 242, 242, 242, 242, 258, 258, 273, 273, 279, 279, 287, 287, 288, 288, 295, 295, 302, 302, 310, 310, 311, 311, 338, 338, 399, 399, 412, 412, 428, 428, 439, 439, 476, 476, 502, 502, 505, 505, 516, 516, 542, 542, 554, 554, 557, 557, 590, 590, 686, 686, 747, 747, 755, 755, 777, 777], "q = (0, 1/2, 0)": [31, 31, 36, 36, 43, 43, 45, 45, 49, 49, 57, 57, 60, 60, 61, 61, 65, 65, 69, 69, 72, 72, 73, 73, 76, 76, 91, 91, 102, 102, 104, 104, 114, 114, 119, 119, 128, 128, 135, 135, 156, 156, 165, 165, 171, 171, 183, 183, 183, 183, 193, 193, 197, 197, 208, 208, 209, 209, 216, 216, 220, 220, 229, 229, 237, 237, 245, 245, 248, 248, 258, 258, 267, 267, 283, 283, 285, 285, 299, 299, 300, 300, 320, 320, 330, 330, 337, 337, 392, 392, 400, 400, 416, 416, 426, 426, 491, 491, 502, 502, 515, 515, 526, 526, 538, 538, 556, 556, 564, 564, 590, 590, 680, 680, 724, 724, 763, 763, 791, 791], "q = (0, 1/2, 1/2)": [34, 34, 36, 36, 47, 47, 47, 47, 52, 52, 55, 55, 59, 59, 59, 59, 67, 67, 68, 68, 73, 73, 74, 74, 87, 87, 90, 90, 112, 112, 115, 115, 121, 121, 121, 121, 130, 130, 154, 154, 161, 161, 164, 164, 170, 170, 182, 182, 186, 186, 190, 190, 203, 203, 206, 206, 209, 209, 217, 217, 218, 218, 224, 224, 228, 228, 230, 230, 237, 237, 241, 241, 264, 264, 269, 269, 271, 271, 300, 300, 322, 322, 324, 324, 329, 329, 339, 339, 397, 397, 401, 401, 415, 415, 418, 418, 503, 503, 504, 504, 529, 529, 539, 539, 549, 549, 551, 551, 569, 569, 583, 583, 693, 693, 705, 705, 774, 774, 779, 779], "q = (1/2, 1/2, 0)": [36, 36, 41, 41, 45, 45, 46, 46, 50, 50, 56, 56, 57, 57, 61, 61, 62, 62, 69, 69, 76, 76, 86, 86, 91, 91, 94, 94, 115, 115, 115, 115, 123, 123, 123, 123, 132, 132, 138, 138, 152, 152, 161, 161, 164, 164, 174, 174, 174, 174, 189, 189, 212, 212, 212, 212, 222, 222, 222, 222, 229, 229, 233, 233, 237, 237, 251, 251, 261, 261, 266, 266, 276, 276, 287, 287, 294, 294, 303, 303, 304, 304, 306, 306, 310, 310, 332, 332, 404, 404, 413, 413, 426, 426, 440, 440, 483, 483, 508, 508, 511, 511, 512, 512, 532, 532, 545, 545, 560, 560, 590, 590, 686, 686, 747, 747, 755, 755, 776, 776], "q = (1/2, 1/2, 1/2)": [37, 37, 43, 43, 43, 43, 43, 43, 52, 52, 55, 55, 57, 57, 62, 62, 66, 66, 66, 66, 70, 70, 72, 72, 116, 116, 116, 116, 121, 121, 121, 121, 127, 127, 134, 134, 140, 140, 142, 142, 161, 161, 162, 162, 163, 163, 165, 165, 185, 185, 188, 188, 189, 189, 204, 204, 215, 215, 217, 217, 231, 231, 236, 236, 243, 243, 247, 247, 250, 250, 251, 251, 278, 278, 289, 289, 292, 292, 304, 304, 313, 313, 316, 316, 320, 320, 320, 320, 410, 410, 415, 415, 417, 417, 421, 421, 495, 495, 499, 499, 526, 526, 536, 536, 547, 547, 553, 553, 562, 562, 574, 574, 718, 718, 728, 728, 759, 759, 763, 763], "q = (1/2, 0, 1/2)": [37, 37, 41, 41, 43, 43, 48, 48, 54, 54, 54, 54, 57, 57, 62, 62, 65, 65, 65, 65, 72, 72, 75, 75, 99, 99, 99, 99, 118, 118, 123, 123, 131, 131, 139, 139, 144, 144, 146, 146, 159, 159, 161, 161, 164, 164, 168, 168, 184, 184, 191, 191, 195, 195, 208, 208, 214, 214, 214, 214, 217, 217, 226, 226, 247, 247, 252, 252, 262, 262, 267, 267, 275, 275, 282, 282, 289, 289, 303, 303, 310, 310, 312, 312, 322, 322, 324, 324, 404, 404, 409, 409, 422, 422, 423, 423, 488, 488, 492, 492, 533, 533, 544, 544, 546, 546, 550, 550, 564, 564, 575, 575, 718, 718, 728, 728, 759, 759, 763, 763]}, "dispersion_cm-1": {"(ζ, 0, 0)": {"ζ = 0": [0, 0, 0, 29, 34, 43, 46, 47, 47, 48, 50, 52, 56, 57, 58, 59, 60, "…", 753, 753, 770, 774, 800], "ζ = 1/4*": [28, 29, 33, 39, 40, 43, 45, 48, 50, 51, 52, 56, 58, 59, 61, "…", 746, 757, 767, 773, 795], "ζ = 1/2": [31, 31, 39, 39, 42, 42, 47, 47, 53, 53, 53, 53, 60, 60, 60, 60, 63, 63, 70, 70, 71, 71, 90, 90, 91, 91, 95, 95, 98, 98, "…", 590, 590, 686, 686, 747, 747, 755, 755, 777, 777]}, "(0, ζ, 0)": {"ζ = 0": [0, 0, 0, 29, 34, 46, 47, 47, 48, 48, 50, 56, 57, 58, 58, 59, 62, "…", 741, 753, 770, 776, 800], "ζ = 1/4*": [18, 20, 32, 35, 39, 44, 45, 47, 48, 48, 53, 55, 57, 59, 60, "…", 741, 750, 772, 780, 798], "ζ = 1/2": [31, 31, 36, 36, 43, 43, 45, 45, 49, 49, 57, 57, 60, 60, 61, 61, 65, 65, 69, 69, 72, 72, 73, 73, 77, 77, 91, 91, 102, 102, "…", 590, 590, 680, 680, 724, 724, 763, 763, 791, 791]}, "(0, 0, ζ)": {"ζ = 0": [0, 0, 0, 29, 34, 43, 46, 47, 47, 48, 50, 52, 56, 57, 58, 60, 62, "…", 741, 753, 770, 774, 800], "ζ = 1/4*": [19, 25, 27, 36, 44, 46, 47, 48, 48, 50, 51, 55, 56, 57, 58, "…", 744, 747, 767, 778, 797], "ζ = 1/2": [11, 37, 39, 40, 42, 47, 48, 49, 49, 50, 54, 55, 57, 58, 59, "…", 732, 751, 759, 785, 789]}}, "density_of_states": {"bin_width_cm-1": 40, "percent_of_modes": [3, 17, 7, 8, 9, 11, 8, 7, 3, 1, 6, 0, 4, 6, 3, 0, 0, 2, 2, 2]}, "mean_frequency_cm-1": 271, "mean_frequency_by_element_cm-1": {"Pb": 71, "Hf": 159, "O": 374}, "debye_temperature_of_the_mean_frequency_K": 519, "widest_gap_cm-1": 36, "branch_groups": [{"branches": 96, "range_cm-1": [0, 440], "kinetic_energy_percent": {"O": 50, "Pb": 25, "Hf": 25}}, {"branches": 16, "range_cm-1": [476, 593], "kinetic_energy_percent": {"O": 99}}, {"branches": 8, "range_cm-1": [623, 800], "kinetic_energy_percent": {"O": 98}}], "zero_point_energy_meV_per_atom": 50.3, "vibrational_free_energy_meV_per_atom": {"50 K": 50, "100 K": 46, "200 K": 30, "298 K": 5, "600 K": -111, "1000 K": -322}, "vibrational_entropy_J_per_K_mol_atoms": {"50 K": 4.1, "100 K": 10.2, "200 K": 20.6, "298 K": 28.4, "600 K": 44.1, "1000 K": 56.5}, "isochoric_heat_capacity_J_per_K_mol_atoms": {"50 K": 6.2, "100 K": 11.8, "200 K": 18.0, "298 K": 20.9, "600 K": 23.7, "1000 K": 24.5}, "isochoric_specific_heat_at_298_K_J_per_g_K": 0.241, "mean_on_site_force_constant_N_per_m": {"Pb": 92, "Hf": 337, "O": 165}, "rms_displacement_along_one_axis_at_298_K_Å": null, "rms_displacement_along_one_axis_at_0_K_Å": null, "rms_displacement_by_axis_at_298_K_Å": null}, "ground_state": {"method": "r²SCAN", "program": "dft", "energy_above_hull_meV_per_atom": 19, "magnetic_order": "none"}, "notes_on_the_results": {"notes": ["The optical frequencies at Γ are without the shift of the longitudinal modes, which takes none above the highest.", "The zone's boundary is listed only where a wave doubles the cell. The softest mode there has 75% of its kinetic energy on Pb and 23% on O. O moves furthest.", "A mode at Γ or on the zone's boundary is too soft, beside the calculation's noise, to be sure of its frequency or that it's real, so the displacements are unsettled and may be far off, and the sums at 50 to 200 K are less sure than the rest.", "The remaining notes are on the crystal's structure and ground state.", "The ground state's band edges weren't searched for again with spin–orbit coupling, so its gap with that may be too wide."]}, "run_times": {"this_property": ["r²SCAN single point (40 atoms, 32 k-points): 72 s on 4 vCPUs (Intel Xeon).", "r²SCAN single point, 149 runs: from 13 s (40 atoms, 32 k-points) to 2.5 min (80 atoms, 16 k-points) on 16 vCPUs, summing to 2.6 h.", "r²SCAN DFPT permittivity and Born charges with their ground state (40 atoms, 16 k-points, further k-points of its own for the field's response): 38 s on 16 vCPUs (AMD EPYC).", "phonopy, phonon spectrum and thermal properties from given force constants (40 atoms): 7 s on 4 vCPUs (AMD EPYC).", "phonopy, phonon density of states from given force constants (40 atoms): 3 s on 4 vCPUs (AMD EPYC).", "phonopy, phonon dispersion from given force constants (40 atoms): 2 s on 4 vCPUs (AMD EPYC).", "Together these used 42 vCPU-hours."]}}